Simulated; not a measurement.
{"material": "amorphous SiO₂/largely crystalline HfO₂ with an oxide layer of 75% Ba and 25% Dy", "family": "dipole layers between amorphous silica and largely crystalline hafnia", "design": {"dopant": "Ba", "codopant": "Dy", "share": 25}, "added_cations_1e14_per_cm2": {"Ba": 5.44, "Dy": 1.81}, "method": "Learned potentials made this structure. NEP89 quenched the two films, and PET-MAD relaxed them, and then, with every mass set to 25 u, melted the middle of the stack at 5000 K, held it at 3200 K for 4.5 ps, cooled it to 1400 K in 9 ps and then to 100 K, and relaxed it. r²SCAN in our DFT code at 500 eV (PAW, Γ point, dipole correction) then relaxed it for up to 12 steps, towards 0.12 eV/Å. Atoms tagged 0 stayed where the potentials put them, and those tagged 2 moved as one body. The undoped stacks' and crystalline oxides' values were calculated beforehand in our DFT code, with the same PAW files. A threshold shift is the vacuum step of a blank, which is the same stack with a layer of HfO₂, less this stack's. The learned potential is poor for open 4f shells, so it melted Y in place of Dy, and only the DFT relaxation tells the two apart. There Dy is trivalent, with its 4f electrons held in the core, so their levels are left out of the gap.", "check_against_measurements": "This method missed its check: for six elements, differences between mean shifts were 0.32 V off, where 0.25 was allowed and predicting no change gives 0.44. That supports a large change's direction, and not its size. The other quantities are unchecked. No measured shift was compared for Ba. Measured with Dy alone, in other stacks: about −0.25 V from a 1 nm cap, of which an unknown share reached the interface (Van Elshocht et al., Journal of Vacuum Science and Technology B 27, 209, 2009).", "limits": "There is no silicon channel, gate metal or fixed charge, and the layer was put at the interface by hand. The potentials have no explicit long-range electrostatics. PET-MAD's energies favour large dipoles more than r²SCAN's do, so it probably exaggerates differences between layers. The slab's free faces can set its gap. The melt's height is fixed by an assumed volume for each oxide, which the added thickness mostly repeats.", "note": "This is one small glass. Its step scatters from glass to glass by 0.6 to 1.2 V, depending on the layer, so only the mean of many is a prediction. A state's shares are as our DFT code divides it among the atoms, and another division would give other shares.", "caution": "Some of these results are doubtful; see the notes after them.", "zero_of_the_shifts": "The blank only adds HfO₂ to HfO₂, which should shift nothing, yet its vacuum step lies 0.26 ± 0.05 V from that of the stack with no layer, for an unknown cause. So the zero of these shifts is unsure by about that much, and those from the blank were mostly more negative than the measured ones.", "threshold_shift_of_all_cells_V": {"mean": -1.202, "standard_error": 0.08, "cells": 128, "mean_from_the_stack_with_no_layer": -0.937}, "r2SCAN": {"vacuum_step_hafnia_less_silica_eV": -0.889, "slab_gap_eV": 3.41, "highest_filled_state_shares": {"Si": 0.04, "O": 0.95, "Hf": 0.0, "Ba": 0.01, "Dy": 0.0}, "lowest_empty_state_shares": {"Si": 0.42, "O": 0.57, "Hf": 0.0, "Ba": 0.0, "Dy": 0.0}, "threshold_shift_V": -0.584, "largest_force_left_eV_per_angstrom": 0.092, "dopants": {"Ba": {"effective_coordination_number": 5.38, "oxygen_bond_angstrom": 2.717, "share_of_its_oxygens_on_Si": 0.58, "share_of_its_oxygens_on_Hf": 0.5}, "Dy": {"effective_coordination_number": 5.94, "oxygen_bond_angstrom": 2.298, "share_of_its_oxygens_on_Si": 0.57, "share_of_its_oxygens_on_Hf": 0.5}}, "Si_O_Si_bridges": 41, "oxygens_on_one_Si": 14, "O_O_bonds": 0}, "structure_from_the_learned_potentials": {"cell_angstrom": [10.5, 10.5, 30.0], "elements": "Si Si O O O O O Si O O Si O O O Si O O O Si O O Si Si O O O O Si O O O O Si O Si O Si O Si O O O O O Si O Si Si Si O O Si Si O O O O O O Si O O O O O Si O Si Si O Si O O O O Hf O Hf Hf Hf O O O O O O Hf Hf Hf O O O Hf Hf Hf O O O O O Hf O O O O Hf Hf O O Hf O Hf O O O Hf Hf O O O Hf Hf O O Hf O Hf Hf O Hf O Hf O O O O O O O O O O O O O O O O Ba Dy O Ba O Ba Ba O O Dy Ba Ba O", "tags": "00011101010000001100100100011011000111101101111110000000010110110001011022212212211211211212211211212222111122221212121212111122212211111111222211111111111111111", "positions_angstrom": [[7.484, 8.54, 6.437], [7.099, 0.85, 6.425], [1.597, 6.34, 6.094], [6.101, 9.854, 14.687], [5.327, 4.194, 12.371], [6.586, 2.407, 10.971], [4.735, 9.194, 9.103], [0.444, 1.96, 15.892], [6.748, 2.186, 5.559], [9.914, 1.237, 11.755], [2.865, 2.581, 6.562], [6.34, 3.605, 7.669], [8.898, 7.745, 6.483], [1.711, 3.65, 6.125], [1.023, 4.974, 6.736], [5.766, 0.5, 7.325], [3.875, 6.304, 12.155], [7.972, 4.245, 12.134], [5.43, 6.338, 6.2], [4.28, 2.982, 5.922], [4.101, 1.596, 10.391], [6.027, 9.98, 8.575], [9.657, 0.68, 8.255], [7.765, 6.485, 13.432], [5.428, 6.012, 7.815], [2.886, 7.628, 8.051], [1.308, 4.886, 8.338], [3.826, 4.76, 11.832], [1.066, 6.819, 10.871], [9.919, 5.189, 6.544], [6.375, 0.176, 10.0], [8.974, 6.539, 11.034], [6.574, 5.019, 8.452], [10.076, 2.051, 9.05], [5.82, 3.424, 6.128], [1.65, 2.848, 10.196], [5.564, 1.176, 11.01], [2.566, 3.97, 12.517], [1.515, 8.292, 11.503], [6.456, 7.503, 5.771], [5.288, 0.573, 12.502], [10.173, 4.572, 10.114], [7.07, 8.876, 7.985], [1.914, 8.289, 13.045], [6.588, 3.949, 11.379], [6.519, 4.885, 10.043], [8.755, 5.684, 12.472], [5.61, 0.815, 14.175], [9.51, 10.28, 11.124], [3.097, 2.569, 8.161], [2.08, 8.963, 5.965], [1.762, 10.338, 6.796], [2.645, 7.499, 6.447], [8.332, 1.097, 7.445], [2.472, 10.2, 8.239], [7.482, 9.965, 5.625], [10.321, 6.966, 8.495], [2.709, 8.785, 10.501], [4.007, 6.961, 5.757], [10.276, 6.286, 10.069], [4.261, 1.223, 15.053], [2.395, 1.121, 6.041], [9.315, 10.213, 9.474], [3.845, 4.231, 10.232], [0.201, 0.15, 7.125], [9.241, 6.435, 7.374], [7.943, 5.784, 8.065], [0.502, 3.501, 9.214], [3.154, 8.936, 8.973], [0.288, 9.298, 11.306], [3.252, 2.817, 9.751], [5.884, 4.93, 5.473], [5.703, 4.3, 22.511], [5.705, 7.8, 22.504], [8.23, 0.806, 22.705], [8.899, 7.922, 20.467], [8.227, 7.805, 22.702], [4.446, 0.8, 24.088], [3.07, 0.969, 19.95], [9.696, 4.302, 24.1], [2.976, 7.797, 22.695], [3.469, 7.193, 15.802], [2.647, 6.005, 20.952], [0.456, 0.813, 22.507], [9.77, 2.547, 19.906], [7.928, 9.569, 20.931], [4.448, 4.298, 24.094], [3.915, 2.414, 16.677], [0.238, 9.968, 18.034], [5.736, 2.552, 24.468], [7.686, 4.394, 18.936], [0.452, 4.3, 22.517], [9.696, 7.803, 24.089], [6.136, 2.959, 19.232], [8.948, 4.28, 20.503], [3.297, 2.546, 24.523], [4.576, 2.373, 20.413], [7.468, 2.726, 20.939], [0.488, 9.555, 24.451], [1.904, 2.319, 16.522], [1.864, 9.551, 22.984], [0.454, 7.799, 22.506], [2.98, 0.803, 22.698], [3.297, 9.548, 24.509], [7.881, 6.128, 20.912], [8.429, 0.965, 20.231], [3.503, 4.137, 20.512], [8.969, 10.455, 18.565], [8.546, 6.058, 24.522], [9.7, 0.804, 24.092], [5.707, 0.81, 22.509], [1.86, 2.55, 22.997], [2.08, 2.64, 20.818], [5.736, 9.551, 24.456], [3.962, 0.874, 18.158], [7.112, 6.053, 22.994], [3.685, 5.802, 17.077], [8.228, 4.303, 22.714], [8.04, 7.623, 18.737], [3.298, 6.053, 24.52], [3.652, 7.731, 20.48], [7.115, 9.555, 22.992], [0.146, 8.392, 19.618], [5.25, 4.886, 19.83], [6.588, 6.216, 19.011], [1.499, 5.419, 17.119], [4.445, 7.798, 24.084], [1.86, 6.047, 22.996], [8.549, 9.554, 24.52], [0.94, 6.825, 18.362], [0.487, 6.055, 24.468], [7.112, 2.554, 22.999], [1.346, 0.838, 18.91], [6.794, 1.068, 19.182], [2.912, 9.57, 20.712], [2.879, 7.222, 18.679], [3.081, 3.877, 18.561], [5.722, 6.114, 17.261], [5.403, 7.784, 19.649], [3.945, 4.28, 15.81], [8.548, 2.553, 24.528], [5.736, 6.052, 24.46], [0.488, 2.55, 24.471], [2.977, 4.299, 22.711], [6.734, 1.948, 14.324], [9.932, 2.779, 16.825], [10.388, 5.328, 19.479], [0.345, 2.212, 14.308], [6.276, 9.617, 17.681], [0.837, 3.347, 18.404], [0.692, 8.268, 17.029], [6.118, 8.157, 12.324], [8.26, 9.692, 11.942], [8.764, 0.366, 14.109], [1.922, 5.918, 14.137], [0.269, 0.317, 16.129], [5.759, 2.922, 17.31], [0.482, 3.1, 12.356], [6.627, 4.409, 15.116], [2.586, 9.457, 15.163], [10.159, 5.087, 13.021]]}, "structure_after_r2SCAN": {"cell_angstrom": [10.5, 10.5, 30.0], "elements": "Si Si O O O O O Si O O Si O O O Si O O O Si O O Si Si O O O O Si O O O O Si O Si O Si O Si O O O O O Si O Si Si Si O O Si Si O O O O O O Si O O O O O Si O Si Si O Si O O O O Hf O Hf Hf Hf O O O O O O Hf Hf Hf O O O Hf Hf Hf O O O O O Hf O O O O Hf Hf O O Hf O Hf O O O Hf Hf O O O Hf Hf O O Hf O Hf Hf O Hf O Hf O O O O O O O O O O O O O O O O Ba Dy O Ba O Ba Ba O O Dy Ba Ba O", "tags": "00011101010000001100100100011011000111101101111110000000010110110001011022212212211211211212211211212222111122221212121212111122212211111111222211111111111111111", "positions_angstrom": [[7.484, 8.54, 6.437], [7.099, 0.85, 6.425], [1.597, 6.34, 6.094], [6.349, 10.016, 14.642], [5.368, 4.135, 12.316], [6.733, 2.444, 10.889], [4.735, 9.194, 9.103], [0.766, 2.244, 15.754], [6.748, 2.186, 5.559], [10.071, 1.189, 11.728], [2.865, 2.581, 6.562], [6.34, 3.605, 7.669], [8.898, 7.745, 6.483], [1.711, 3.65, 6.125], [1.023, 4.974, 6.736], [5.766, 0.5, 7.325], [4.0, 6.322, 12.096], [8.014, 4.352, 12.125], [5.43, 6.338, 6.2], [4.28, 2.982, 5.922], [4.199, 1.644, 10.367], [6.027, 9.98, 8.575], [9.657, 0.68, 8.255], [7.927, 6.608, 13.409], [5.428, 6.012, 7.815], [2.886, 7.628, 8.051], [1.308, 4.886, 8.338], [3.9, 4.78, 11.789], [1.153, 6.761, 10.823], [9.919, 5.189, 6.544], [6.429, 0.187, 9.965], [9.034, 6.583, 10.971], [6.574, 5.019, 8.452], [10.076, 2.051, 9.05], [5.82, 3.424, 6.128], [1.691, 2.839, 10.164], [5.68, 1.236, 10.958], [2.621, 4.01, 12.452], [1.529, 8.251, 11.468], [6.456, 7.503, 5.771], [5.436, 0.661, 12.461], [10.202, 4.555, 10.103], [7.07, 8.876, 7.985], [1.916, 8.293, 13.009], [6.657, 3.971, 11.357], [6.547, 4.915, 10.038], [8.849, 5.775, 12.417], [5.919, 0.973, 14.066], [9.555, 10.264, 11.105], [3.097, 2.569, 8.161], [2.08, 8.963, 5.965], [1.762, 10.338, 6.796], [2.645, 7.499, 6.447], [8.332, 1.097, 7.445], [2.472, 10.2, 8.239], [7.482, 9.965, 5.625], [10.321, 6.966, 8.495], [2.71, 8.808, 10.497], [4.007, 6.961, 5.757], [10.335, 6.275, 10.038], [4.61, 1.488, 14.926], [2.395, 1.121, 6.041], [9.318, 10.209, 9.463], [3.881, 4.263, 10.178], [0.201, 0.15, 7.125], [9.241, 6.435, 7.374], [7.943, 5.784, 8.065], [0.526, 3.484, 9.194], [3.154, 8.936, 8.973], [0.249, 9.175, 11.234], [3.3, 2.836, 9.739], [5.884, 4.93, 5.473], [6.267, 4.745, 22.216], [6.269, 8.246, 22.21], [8.795, 1.252, 22.411], [9.329, 8.359, 20.144], [8.792, 8.25, 22.408], [5.011, 1.245, 23.794], [3.534, 1.386, 19.73], [10.26, 4.748, 23.806], [3.541, 8.242, 22.401], [3.827, 7.443, 15.439], [3.094, 6.431, 20.635], [1.02, 1.258, 22.212], [10.243, 2.965, 19.693], [8.361, 9.998, 20.644], [5.012, 4.743, 23.799], [4.267, 2.76, 16.47], [0.753, 10.296, 17.884], [6.3, 2.997, 24.174], [8.138, 4.815, 18.631], [1.016, 4.745, 22.223], [10.261, 8.248, 23.795], [6.604, 3.374, 18.961], [9.398, 4.705, 20.21], [3.861, 2.991, 24.228], [5.055, 2.808, 20.151], [7.934, 3.164, 20.651], [1.052, 10.0, 24.157], [2.25, 2.718, 16.243], [2.429, 9.996, 22.69], [1.018, 8.244, 22.212], [3.545, 1.248, 22.403], [3.862, 9.993, 24.215], [8.34, 6.567, 20.605], [8.909, 1.394, 19.963], [3.971, 4.564, 20.205], [9.487, 10.781, 18.384], [9.111, 6.503, 24.227], [10.264, 1.249, 23.797], [6.271, 1.255, 22.214], [2.425, 2.995, 22.702], [2.556, 3.086, 20.534], [6.3, 9.996, 24.161], [4.399, 1.235, 17.953], [7.677, 6.498, 22.699], [4.155, 6.146, 16.766], [8.792, 4.749, 22.42], [8.503, 8.034, 18.406], [3.862, 6.498, 24.225], [4.14, 8.143, 20.171], [7.679, 10.0, 22.698], [0.644, 8.731, 19.393], [5.692, 5.33, 19.514], [7.047, 6.627, 18.682], [1.934, 5.738, 16.904], [5.009, 8.243, 23.789], [2.424, 6.493, 22.702], [9.113, 9.999, 24.226], [1.441, 7.166, 18.137], [1.051, 6.5, 24.173], [7.676, 2.999, 22.704], [1.81, 1.243, 18.705], [7.323, 1.517, 18.856], [3.392, 9.97, 20.43], [3.395, 7.606, 18.368], [3.55, 4.218, 18.261], [6.17, 6.5, 16.948], [5.89, 8.211, 19.35], [4.364, 4.584, 15.553], [9.113, 2.998, 24.233], [6.3, 6.497, 24.166], [1.052, 2.995, 24.176], [3.541, 4.744, 22.417], [7.115, 2.027, 14.128], [10.296, 3.072, 16.72], [10.849, 5.7, 19.209], [0.476, 2.411, 14.19], [6.667, 10.042, 17.454], [1.287, 3.716, 18.188], [1.156, 8.596, 16.81], [6.194, 8.233, 12.413], [8.297, 9.754, 11.956], [9.079, 0.37, 14.096], [2.027, 5.961, 14.126], [0.701, 0.607, 15.996], [6.141, 3.253, 17.065], [0.54, 3.189, 12.249], [7.059, 4.538, 14.965], [2.894, 9.671, 14.886], [10.241, 5.162, 12.952]]}, "notes_on_the_results": {"known_limit": "Where our DFT code holds a lanthanide's 4f shell in the core, it uses pslibrary's PAW files with an added f projector. That projector was set by agreement with VASP, so a repeat in VASP isn't wholly independent. "}, "run_times": ["melt and quench of 2 cells with the learned potential PET-MAD, 64 runs (161 atoms): 2,192 to 5,043 s each on 4 vCPUs (AMD EPYC, Intel Xeon).", "r²SCAN relaxation in our DFT code, 128 runs (161 atoms): 113 to 1,314 s each on 16 vCPUs (AMD EPYC, Intel Xeon).", "HSE06 single point in our DFT code, 4 runs (161 atoms): 537 to 1,134 s each on 16 vCPUs (AMD EPYC, Intel Xeon)."]}